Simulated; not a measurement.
{"formula": "Rb2CoSe2", "space_group": "Ibam", "property": "dielectric response", "method": {"name": "r²SCAN+rVV10 finite displacements for the vibrations and the Born charges, by forces and Berry phases, and HSE06 perturbation theory for the electronic permittivity, at 0 K, in its magnetic order", "program": "dft", "known_error": "In our tests of this method on magnetic insulators in which HSE06 gave a value, most of them with a U, the electronic permittivity was typically 5% from the measured one (12 crystals, whose mean errors reached 10%), and the static one typically 7% (15, many measured at room temperature, whose mean errors reached 21%)."}, "notes": ["Perturbation theory here doesn't take r²SCAN with spin, so the electronic permittivity is HSE06's, on the same structure.", "The indices and the reflectance, at normal incidence, hold well below the gap and above the vibrations, and the polarisability is by Clausius and Mossotti's relation. A single permittivity is a mean over directions, and the single index and the reflectance follow from the mean electronic permittivity. The principal indices are listed lowest first, and the birefringence is their spread.", "Tensors have x along a and y in the plane of a and b, and a Born tensor is that of the atom at its site's listed position, with a row for each direction of the field.", "The listed frequencies are harmonic, at Γ and transverse, with each degenerate set given once. Stability away from Γ wasn't calculated.", "The remaining notes are on the crystal's structure and ground state.", "Without a U, the gap in r²SCAN+rVV10 of a compound with moments on an open d shell can be several times too narrow.", "r²SCAN+rVV10 can choose the wrong magnetic order, or give one to a crystal that really has none."], "structure": {"cell": {"a": 7.102, "b": 13.575, "c": 6.419}, "sites": [["Rb", "8j", 0.166, 0.3538, 0], ["Co", "4a", 0, 0, 0.25], ["Se", "8j", 0.1782, 0.099, 0]], "relaxed_in": "r²SCAN+rVV10", "starting_structure": "a calculated one from the Materials Project"}, "values": {"static_permittivity": 6.82, "electronic_permittivity": 4.03, "ionic_permittivity": 2.79, "refractive_index": 2.01, "principal_refractive_indices": [1.922, 1.922, 2.167], "birefringence": 0.245, "reflectance_below_the_gap": 0.112, "electronic_polarisability_Å3_per_formula_unit": 18.6, "static_permittivity_tensor": [[6.64, 0, 0], [0, 5.91, 0], [0, 0, 7.91]], "electronic_permittivity_tensor": [[3.7, 0, 0], [0, 3.69, 0], [0, 0, 4.7]], "born_charges_e": [{"site": "Rb", "mean": 1.12, "tensor": [[1.18, 0.26, 0], [0.12, 1.14, 0], [0, 0, 1.05]]}, {"site": "Co", "mean": 1.46, "tensor": [[0.88, 0, 0], [0, 0.94, 0], [0, 0, 2.54]]}, {"site": "Se", "mean": -1.85, "tensor": [[-1.63, -0.52, 0], [-0.5, -1.62, 0], [0, 0, -2.32]]}], "infrared_active_frequencies_cm-1": [62, 70, 84, 90, 93, 108, 108, 210, 213, 219], "permittivity_that_each_adds": [0.13, 0.17, 0.5, 0.03, 0.58, 0.4, 0.14, 0.57, 0.13, 0.14], "other_optical_frequencies_cm-1": [58, 62, 65, 68, 77, 80, 83, 85, 101, 102, 104, 118, 160, 179, 185, 187, 235], "highest_polar_longitudinal_frequency_cm-1": 247}, "ground_state": {"method": "r²SCAN+rVV10", "program": "dft", "energy_above_hull_meV_per_atom": 0, "magnetic_order": "antiferromagnetic"}, "notes_on_the_results": {"notes": ["Of the 2.79 that the ions add to the mean permittivity, 0.58 comes from the vibration at 93 cm⁻¹ (kinetic energy 60% Se and 40% Rb), 0.57 from that at 210 cm⁻¹ (69% Co and 31% Se) and 0.50 from that at 84 cm⁻¹ (56% Rb, 28% Se and 16% Co). The lowest vibration that adds 0.1 or more is at 62 cm⁻¹ (87% Rb), and adds 0.13. The polar vibrations' mean frequency, weighted by what each adds and taken over inverse squares, is 101 cm⁻¹.", "The lowest optical vibration's kinetic energy is 63% Se and 37% Rb, and the highest one's 64% Co and 35% Se.", "The structure's symmetry forbids piezoelectricity.", "For comparison, the crystal was relaxed again and calculated wholly in PBEsol, with a U of 3.32 eV on Co, without dispersion forces. Its volume there is the same. Its gap on the k-mesh is then 2.01 eV. That gives a mean electronic permittivity of 4.78 and a static one of 8.21, with the lowest vibration at 56 cm⁻¹. That relaxation, and any run in PBEsol with phonons or Berry phases, count in this record's times, but not in its values."]}, "run_times": {"this_property": ["r²SCAN+rVV10 finite-difference Γ-point phonons with their ground state (10 atoms, 48 k-points, spin-polarised): 2.0 min on 16 vCPUs (AMD EPYC).", "r²SCAN+rVV10 single point with Berry-phase polarisation, 11 runs (10 atoms, 5×5×5 k-mesh, spin-polarised): 23 to 66 s each on 16 vCPUs (Intel Xeon), summing to 9.5 min.", "HSE06 single point (10 atoms, 16 k-points, spin-polarised): 75 s on 16 vCPUs (Intel Xeon).", "HSE06 DFPT permittivity and Born charges with their ground state (10 atoms, 16 k-points, further k-points of its own for the field's response, spin-polarised): 5.0 min on 32 vCPUs (Intel Xeon).", "PBEsol+U single point, 5 runs (10 atoms, spin-polarised): from 8 s (16 k-points, light settings) to 32 s (128 k-points) on 4 vCPUs (AMD EPYC), summing to 80 s.", "PBEsol+U search for the lowest filling of the orbitals, 2 runs (10 atoms, 12 k-points, spin-polarised, light settings): 10 to 28 s each on 4 vCPUs (AMD EPYC).", "PBEsol+U relaxation (10 atoms, 32 k-points, spin-polarised, 4 steps): 23 s on 4 vCPUs (AMD EPYC).", "PBEsol+U single point with band energies, 2 runs (10 atoms, 128 k-points, spin-polarised): 22 s (bands at 60 k-points) and 27 s (bands at 52 k-points) on 16 vCPUs (AMD EPYC).", "PBEsol+U single point with band energies (10 atoms, 128 k-points, bands at 15 k-points, spin-polarised): 33 s on 4 vCPUs (AMD EPYC).", "PBEsol+U DFPT Γ-point phonons, permittivity and Born charges with their ground state (10 atoms, 48 k-points, further k-points of its own for the field's response, spin-polarised): 3.3 min on 16 vCPUs (Intel Xeon).", "Together these used 7.3 vCPU-hours."]}}